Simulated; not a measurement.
{"material": "amorphous Sb₂₅Ge₁₀Se₅₅Te₁₀", "nominal_atomic_percent": {"Ge": 10.0, "Sb": 25.0, "Se": 55.0, "Te": 10.0}, "how_its_cells_were_made": "A learned potential (a NEP) cooled 6 melts of about 100 atoms (starting temperature 1200 K) at 0.7 to 2.1 K/ps, under 0.3 GPa, and another, PET-MAD, annealed them. VASP, in r²SCAN+rVV10 without spin, then relaxed each glass's atoms and volume at 0 K. The melts were cooled under a load, which was chosen to bring six trial glasses near their measured densities. So fast a quench leaves more disorder than a real glass has, and the composition may really crystallise or unmix.", "cell": "Number 1 of 6. One cell's values scatter about the glass's.", "atoms_in_the_cell": {"Ge": 10, "Sb": 24, "Se": 54, "Te": 10}, "structure": {"method": "A learned potential's quench, last relaxed in r²SCAN+rVV10 by our DFT code.", "cubic_cell_side_angstrom": 14.593, "positions_angstrom": {"Ge": [[10.57, 1.15, 1.98], [8.76, 2.28, 4.24], [4.94, 2.76, 1.15], [1.31, 6.09, 12.69], [2.77, 12.47, 11.49], [4.73, 6.37, 3.1], [1.68, 3.9, 0.93], [12.54, 8.37, 5.95], [12.52, 11.43, 7.52], [7.15, 4.51, 9.9]], "Sb": [[5.22, 14.58, 13.68], [9.79, 10.07, 10.5], [2.93, 9.29, 13.83], [6.29, 13.21, 5.52], [3.72, 11.0, 8.07], [0.9, 10.72, 4.97], [7.96, 10.16, 1.56], [13.22, 3.34, 8.11], [11.32, 14.04, 11.96], [11.84, 9.39, 2.25], [2.26, 8.56, 3.06], [12.36, 5.27, 4.53], [13.37, 10.66, 12.05], [13.34, 13.98, 4.75], [6.27, 4.18, 6.49], [4.03, 2.62, 9.04], [1.46, 13.63, 2.32], [6.72, 8.13, 8.55], [8.11, 2.41, 13.69], [0.05, 0.03, 9.94], [13.02, 3.15, 0.26], [6.54, 10.32, 12.74], [8.27, 10.03, 4.91], [9.56, 5.6, 11.88]], "Se": [[11.18, 9.24, 12.57], [0.09, 12.63, 6.69], [12.37, 0.65, 7.5], [1.9, 11.67, 13.56], [9.78, 3.3, 6.17], [2.41, 9.33, 6.61], [13.87, 12.29, 2.74], [12.36, 12.03, 10.04], [6.4, 11.85, 0.33], [6.43, 2.31, 4.6], [0.96, 8.81, 0.82], [13.42, 9.2, 7.96], [6.2, 0.81, 1.51], [1.68, 11.23, 9.78], [7.93, 8.21, 10.88], [0.94, 0.68, 4.28], [3.76, 3.54, 6.64], [4.72, 8.58, 2.24], [5.78, 10.57, 5.47], [11.23, 6.5, 6.56], [9.59, 0.08, 3.88], [10.31, 11.31, 1.37], [11.64, 10.25, 4.78], [12.89, 1.25, 2.12], [4.58, 9.11, 9.58], [14.29, 4.9, 1.79], [2.11, 0.18, 11.55], [5.63, 6.66, 5.31], [7.11, 0.65, 12.03], [2.45, 5.97, 3.55], [0.74, 2.35, 14.0], [1.28, 4.39, 11.01], [12.98, 1.42, 11.41], [12.96, 12.78, 13.51], [5.41, 5.9, 9.1], [7.01, 4.84, 12.25], [9.34, 5.13, 9.31], [1.9, 8.14, 11.7], [7.91, 8.52, 14.2], [6.69, 2.38, 8.96], [2.91, 5.59, 14.35], [14.07, 3.68, 5.71], [10.31, 7.39, 2.4], [4.27, 2.5, 13.5], [3.86, 14.16, 5.87], [8.45, 11.87, 11.73], [10.27, 3.14, 12.45], [2.87, 11.86, 3.61], [9.59, 3.34, 2.25], [14.04, 7.31, 4.45], [9.16, 9.91, 7.4], [3.01, 2.77, 2.56], [5.07, 12.56, 11.28], [0.86, 2.07, 8.48]], "Te": [[6.84, 13.29, 8.25], [9.61, 0.02, 14.45], [3.74, 14.46, 8.38], [12.74, 7.2, 10.85], [0.2, 5.83, 9.22], [9.92, 1.22, 7.68], [8.09, 7.25, 4.14], [13.36, 6.24, 13.4], [6.25, 5.01, 1.5], [9.39, 12.49, 7.34]]}}, "density": {"method": "The volume that VASP's r²SCAN+rVV10 gave after the learned potential's quench.", "known_error": "It was about 4% under the measured density in 32 chalcogenide glasses and films.", "g_per_cm3": 4.91}, "thermal_conductivity": {"method": "Calculated by the harmonic theory of Allen and Feldman, in r²SCAN+rVV10 without spin, by our plane-wave PAW DFT code. That relaxed the cell's atoms again at its volume, to 0.003 eV/Å, and found its force constants by perturbation theory, at 300 eV and Γ. They were interpolated to 4×4×4 wavevectors, with the long-ranged forces of the Born charges. A mode's diffusivity sums its couplings to the others by the heat flux, and we gave that sum's delta function a Gaussian's standard deviation of 0.34 meV, which is four spacings of the lower half of the modes. The modes have Bose–Einstein statistics, and the structure is frozen at every temperature. Anharmonicity, the long free paths of sound waves, any electrons' heat and a film's interfaces are left out.", "known_error": "It usually reads low, and it failed its check on changes. For about 35 chalcogenide glasses and films at room temperature, it gave a median of about 0.75 of the measured value, and 0.6 to 1.15 for eight in ten. Most bulk selenides read about 0.7, as did Ge₂Sb₂Te₅, the best-measured film, while one laboratory's films and two Te-rich glasses mostly read high. It followed the changes among bulk Ge–Ga–Se glasses, but among like tellurides it did worse than assuming none. Other temperatures are unchecked, and many such glasses soften or crystallise below 600 K.", "at_300_k_w_per_m_k": 0.144, "along_x_y_and_z_at_300_k_w_per_m_k": [0.139, 0.155, 0.137], "by_temperature_w_per_m_k": {"100 K": 0.131, "150 K": 0.138, "200 K": 0.141, "250 K": 0.143, "300 K": 0.144, "400 K": 0.144, "500 K": 0.145, "600 K": 0.145}}, "dielectric_response": {"method": "Perturbation theory in r²SCAN+rVV10 by our DFT code, on one shifted k-point, with the ions' part from the harmonic modes at Γ. One soft mode can dominate that part in a cell.", "known_error": "These weren't checked against measurements, and defect levels in a quenched cell's gap can inflate them. In 99 chalcogenide cells the electronic constant was a median 6% above that of a method in VASP, and the static one 9%.", "electronic_dielectric_constant": 9.14, "static_dielectric_constant": 18.6, "mean_born_charges_e": {"Ge": 2.58, "Sb": 2.9, "Se": -1.75, "Te": -0.11}}, "notes_on_the_results": {"remarks": ["1 of the 6 melts showed Bragg peaks at first, and ended amorphous only when cooled again, faster."]}, "run_times": ["r²SCAN+rVV10 relaxation, perturbation theory with a field and Allen–Feldman sums in our DFT code (98 atoms): 1,053 s on 16 vCPUs (AMD EPYC)."]}